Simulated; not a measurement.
{"formula": "Mg2MnIrO6", "space_group": "R3", "property": "band gap", "method": {"name": "HSE06, without phonons or spin–orbit coupling", "program": "dft", "known_error": "In our tests on 44 magnetic insulators of 3d metals, HSE06 missed the measured gap, mostly an edge of absorption, by 0.7 eV on average, and was usually too wide."}, "notes": ["The least direct gap is taken within one spin.", "HSE06's band edges were sought on its k-mesh, at points where the ground state's bands lie at or near their edges, and where its own levels pointed to a narrower gap. So a place that symmetry doesn't fix is usually taken from those bands, and is only rough.", "HSE06 with spin–orbit coupling isn't set up here for magnets.", "Spin–orbit coupling, which is left out, may change this gap.", "An atomic sphere holds only a third to three quarters of a 4d or 5d ion's spin.", "Coordinates of k are in the reciprocal axes of the conventional cell.", "The remaining notes are on the crystal's structure and ground state.", "The magnetic orders were compared without spin–orbit coupling, which is strong on Ir, and can change which is lowest.", "r²SCAN+U can choose the wrong magnetic order, or give one to a crystal that really has none."], "caution": "Some of these results are doubtful; see the notes after them.", "structure": {"cell": {"a": 5.074, "c": 13.585}, "sites": [["Mg", "3a", 0, 0, 0], ["Mg", "3a", 0, 0, 0.4983], ["Mn", "3a", 0, 0, 0.206], ["Ir", "3a", 0, 0, 0.7029], ["O", "9b", 0.0422, 0.3539, 0.7757], ["O", "9b", 0.0403, 0.6878, 0.2749]], "relaxed_in": "r²SCAN+U (U = 1.7 eV on Mn)", "starting_structure": "a calculated one from the Alexandria database"}, "values": {"band_gap_eV": 0.61, "gap_type": "indirect", "valence_top_at": "near k = (0.18, 0.12, 0.87)", "conduction_bottom_at": "near k = (0.48, −0.05, 0.21)", "least_direct_gap_eV": 0.66, "least_direct_gap_at": "near k = (0.53, −0.06, 0.22)", "band_gap_with_spin_orbit_eV": null, "sizes_of_the_largest_moments_within_atomic_spheres_μB": {"Mn": 2.99, "Ir": 0.6, "O": 0.11}}, "ground_state": {"method": "r²SCAN+U", "program": "dft", "energy_above_hull_meV_per_atom": 96, "band_gap_eV": 0.0, "band_gap_with_spin_orbit_eV": 0.0, "magnetic_order": "ferrimagnetic"}, "notes_on_the_results": {"notes": ["Both edges belong to the majority spin.", "HSE06 can hold up moments and open a false gap in a compound of a 4d or 5d metal that is really a metal, as many ruthenates and molybdates are.", "The structure was relaxed as a metal's, since r²SCAN+U leaves it no gap.", "The remaining notes are on the crystal's structure and ground state.", "The crystal comes out as a metal with its U, which suits insulators: a U favours moments, and an order of charges or orbitals that would open a gap can be missed."]}, "run_times": {"this_property": ["HSE06 single point with band energies, 6 runs (10 atoms, 196 k-points, spin-polarised): from 58 s (bands at 15 k-points) to 83 s (bands at 12 k-points) on 16 vCPUs, summing to 7.5 min.", "PBEsol+U single point, 7 runs (10 atoms, 3×3×3 k-mesh, spin-polarised): 6 to 13 s each on 4 vCPUs (AMD EPYC), summing to 61 s.", "PBEsol+U search for the lowest filling of the orbitals (10 atoms, 3×3×3 k-mesh, spin-polarised, light settings): 27 s on 4 vCPUs (AMD EPYC).", "Together these used 2.1 vCPU-hours."]}}